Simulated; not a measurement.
{"formula": "AgCdInS3", "space_group": "Cm", "property": "point defect", "of": {"defect": "Cd on In's site"}, "method": {"name": "HSE06 supercell at one k-point, with the atoms held where r²SCAN+rVV10 left them after a search in PBEsol, and corrected for its size", "program": "VASP 6.6.1, with our DFT code for the band gap and the permittivities, and pydefect 0.10.1 for the correction"}, "notes": ["Charges from +3 to −1 were calculated, in a supercell of 48 atoms whose images lie 10.0 Å apart. There, at one mean-value k-point, away from Γ, VASP relaxed 15 defect structures with PBEsol, and then, with r²SCAN+rVV10, the best at each charge that the defect held. A relaxation stops, often at its first step in the second functional, once it is predicted to gain under 4 meV more in the first or 8 meV in the second, and that gain is counted. One that runs out of steps may have up to 50 meV left. The size correction (after Kumagai and Oba) uses a static permittivity of 9.2 to 10.3 by axis.", "Only the nearest neighbours are listed, so longer bonds may be left out.", "The remaining notes are on the crystal's structure and ground state.", "r²SCAN+rVV10 puts Cu's and Ag's filled d levels too high, so such a compound's gap is typically 0.6 to 1.1 eV too narrow, and can close."], "caution": "Some of these results are doubtful; see the notes after them.", "values": {"host_band_gap_eV": 1.25, "stable_charges": [0, -1], "transition_levels": [{"charges": "0/-1", "above_valence_band_eV": null, "below_conduction_band_eV": null}]}, "structure": {"cell": {"a": 13.647, "b": 4.076, "c": 5.87, "beta": 115.59}, "sites": [["Ag", "2a", 0, 0, 0], ["Cd", "2a", 0.3358, 0, 0.3373], ["In", "2a", 0.6627, 0, 0.6511], ["S", "2a", 0.167, 0, 0.9073], ["S", "2a", 0.5004, 0, 0.2547], ["S", "2a", 0.829, 0, 0.5848]], "relaxed_in": "r²SCAN+rVV10", "starting_structure": "a calculated one, made by putting other elements into a structure from the Materials Project or the Crystallography Open Database and relaxing it with the learned potential PET-OMat"}, "ground_state": {"method": "r²SCAN+rVV10", "program": "our DFT code", "energy_above_hull_meV_per_atom": 20, "magnetic_order": "none"}, "notes_on_the_results": {"notes": ["VASP then ran HSE06 on two of the defect's structures and on the perfect cell, with the atoms held. Those are the states that were stable in r²SCAN or might become so, and the hybrid hasn't tested any other charge. The valence-band top is the perfect cell's highest level, moved by r²SCAN's step from its k-point to the true top, and the gap of 1.3 eV is HSE06's by our DFT code.", "A carrier that is widely spread in r²SCAN isn't shown to be localised in the hybrid. In so small a cell its exchange with itself and the size correction then make its level too deep, so that isn't settled. In our tests such acceptors came out 0.15 to 0.35 eV deeper than measured.", "As the Fermi level rises through the gap, the defect's charge goes from 0 to −1. (0/−1) isn't settled, and came out 0.13 eV above the valence-band top and 1.12 eV below the conduction-band bottom. No positive state was found to be stable in the gap.", "Counting from the valence-band top, the study from r²SCAN+rVV10's energies, in the same gap, has (0/−1) not settled.", "At a charge of −1, it has 4 S at 2.48 to 2.58 Å, where In had 4 S at 2.42 to 2.52 Å. At a charge of 0, with one unpaired electron and 73% of the atoms' spin on three S and two Ag, it has 4 S at 2.50 to 2.58 Å, where In had 4 S at 2.42 to 2.52 Å.", "At a charge of 0 the structure wasn't relaxed in the hybrid, and may spread the hole too far in so polar a crystal, so its level may be deeper."], "on_the_method": {"known_error": "This sort of defect wasn't checked systematically, but donors' levels deeper than 0.1 eV were 0.3 eV from measured ones on average, and anion vacancies' 0.5 eV."}}, "run_times": {"this_property": ["Our DFT code, r²SCAN single point, 2 runs (6 atoms): 6 s (64 k-points) and 18 s (243 k-points) on 4 vCPUs (Intel Xeon).", "Our DFT code, r²SCAN single point with band energies, 2 runs (6 atoms, 144 k-points): 10 s (bands at 10 k-points) and 29 s (bands at 283 k-points) on 4 vCPUs (Intel Xeon).", "Our DFT code, HSE06 single point with band energies (6 atoms, 135 k-points, bands at 1 k-point): 2.4 min on 16 vCPUs (Intel Xeon).", "Our DFT code, r²SCAN single point with band energies (6 atoms, 135 k-points, bands at 4 k-points): 5 s on 4 vCPUs (Intel Xeon 6975P-C).", "Our DFT code, r²SCAN DFPT Γ-point phonons, permittivity and Born charges with their ground state (6 atoms, 243 k-points, further k-points of its own for the field's response): 7 s on one H100 GPU.", "pydefect, finite-size charge corrections, 22 runs: 2 to 4 s each on 4 vCPUs, summing to 54 s.", "Its runs, timed or not, include those on the perfect crystal, and the semilocal search for the defect's structures."]}}